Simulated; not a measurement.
{"formula": "Al4SbAs3", "space_group": "P-43m", "property": "point defect", "of": {"defect": "As on Sb's site"}, "method": {"name": "HSE06 supercell at one k-point, with the atoms held where r²SCAN+rVV10 left them after a search in PBEsol, and corrected for its size", "program": "VASP 6.6.1, with our DFT code for the band gap and the permittivities, and pydefect 0.10.1 for the correction", "known_error": "This sort of defect wasn't checked systematically, but donors' levels deeper than 0.1 eV were 0.3 eV from measured ones on average, and anion vacancies' 0.5 eV."}, "notes": ["Charges from +2 to −2 were calculated, in a supercell of 48 atoms whose images lie 10.0 Å apart. There, at one mean-value k-point, away from Γ, VASP relaxed 13 defect structures with PBEsol, and then, with r²SCAN+rVV10, the best at each charge that the defect held. A relaxation stops, often at its first step in the second functional, once it is predicted to gain under 4 meV more in the first or 8 meV in the second, and that gain is counted. One that runs out of steps may have up to 50 meV left. The size correction (after Kumagai and Oba) uses a static permittivity of 10.7.", "An electron that might trap itself beside it wasn't sought. Only the nearest neighbours are listed, so longer bonds may be left out.", "The remaining notes are on the crystal's structure and ground state.", "Without spin–orbit coupling, a narrow gap in r²SCAN+rVV10 of a compound of Sb, Te, Hg or Tl can be too wide as well as too narrow.", "With spin–orbit coupling a gap in r²SCAN+rVV10 is usually too narrow, so it needn't be nearer the real one than the gap without."], "structure": {"cell": {"a": 5.79}, "sites": [["Al", "4e", 0.2591, 0.2591, 0.2591], ["Sb", "1a", 0, 0, 0], ["As", "3c", 0, 0.5, 0.5]], "relaxed_in": "r²SCAN+rVV10", "starting_structure": "an ordered model of a disordered alloy, made by putting other elements into a structure from the Materials Project or the Crystallography Open Database and relaxing it with the learned potential PET-OMat"}, "values": {"host_band_gap_eV": 1.36, "stable_charges": [0], "transition_levels": []}, "ground_state": {"method": "r²SCAN+rVV10", "program": "our DFT code", "energy_above_hull_meV_per_atom": 30, "magnetic_order": "none"}, "repeats": [{"of": "the study of a defect in HSE06", "report": ["Our DFT code repeated one HSE06 run for each charge that counts, on the structure that was picked from VASP's runs, with its own PAW files. Counting from the valence-band top, it has no level in the gap. VASP's values are in brackets. The gap, the step from the supercell's k-point to the true valence-band top and the permittivity weren't repeated. Our DFT code's orbitals weren't examined, so VASP's runs decide which states count.", "VASP finds no donor level, and the states that our DFT code repeated give none. VASP finds no acceptor level, and the states that our DFT code repeated give none."], "run_times": {"this_calculation": ["Our DFT code, HSE06 single point, 2 runs (48 atoms, 1 k-point): 37 to 47 s each on 16 vCPUs (AMD EPYC).", "Our DFT code, r²SCAN+rVV10 single point with band energies (8 atoms, 5×5×5 k-mesh, bands at 26 k-points): 10 s on 4 vCPUs (AMD EPYC).", "Together these used 23 vCPU-minutes."]}}], "notes_on_the_results": {"notes": ["VASP then ran HSE06 on one of the defect's structures and on the perfect cell, with the atoms held. Those are the states that were stable in r²SCAN or might become so, and the hybrid hasn't tested any other charge. The valence-band top is the perfect cell's highest level, moved by r²SCAN's step from its k-point to the true top, and the gap of 1.4 eV is HSE06's by our DFT code. These values leave out spin–orbit coupling, which narrows the ground state's gap by 0.14 eV.", "The defect is neutral at every Fermi level, with no level found in the gap. No positive state was found to be stable in the gap. No negative state was found to be stable in the gap.", "Counting from the valence-band top, the study from r²SCAN+rVV10's energies, in the same gap, has no level in the gap.", "At a charge of 0, it has 4 Al at 2.46 Å, where Sb had 4 Al at 2.60 Å."]}, "run_times": {"this_property": ["Our DFT code, r²SCAN single point, 2 runs (8 atoms): 7 s (54 k-points) and 8 s (256 k-points) on 4 vCPUs (AMD EPYC).", "Our DFT code, r²SCAN single point with band energies, 3 runs (8 atoms): from 5 s (54 k-points, bands at 2 k-points) to 8 s (54 k-points, bands at 19 k-points) on 4 vCPUs (AMD EPYC), summing to 19 s.", "Our DFT code, HSE06 single point with band energies (8 atoms, 5×5×5 k-mesh, bands at 1 k-point): 29 s on 16 vCPUs (AMD EPYC).", "Our DFT code, r²SCAN DFPT Γ-point phonons, permittivity and Born charges with their ground state (8 atoms, 108 k-points, 500-point k-mesh for the density and further k-points of its own for the field's response): 20 s on 16 vCPUs (AMD EPYC).", "pydefect, finite-size charge corrections, 13 runs: 2 to 3 s each on 4 vCPUs (Intel Xeon), summing to 27 s.", "Its runs, timed or not, include those on the perfect crystal, and the semilocal search for the defect's structures."]}}